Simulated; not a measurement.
{"formula": "Li", "space_group": "Im-3m", "property": "relaxed structure and ground state", "method": {"name": "vdW-DF2", "program": "VASP 6.6.1", "in_general": "The crystal is relaxed with density functional theory in VASP, a plane-wave PAW code, using vdW-DF2, a nonlocal van der Waals functional, with spin. DFT starts from a learned potential's guess (PET-MAD or PET-OMat) where that lies near the starting structure, and from the starting structure too where the guess goes far. A few collinear magnetic orders are tried wherever a moment survives, and the relaxation keeps the starting symmetry unless such an order lowers it. All this is at 0 K, for perfectly ordered crystals, without zero-point energy, spin–orbit coupling or a Hubbard U. VASP gives the energies, forces and stresses, and our own optimiser moves the atoms and the cell, with the stress corrected for the finite cutoff."}, "structure": {"cell": {"a": 3.393}, "sites": [["Li", "2a", 0, 0, 0]], "relaxed_in": "vdW-DF2", "starting_structure": "a measured one from the Crystallography Open Database", "before_relaxation": {"space_group": "Im-3m", "cell": {"a": 3.509}, "sites": [["Li", "2a", 0, 0, 0]]}}, "values": {"volume_Å3_per_atom": 19.53, "density_g_per_cm3": 0.59, "formation_energy_eV_per_atom": 0.0, "band_gap_eV": 0.0, "magnetic_order": "none"}, "measured": ["Measured at 293 K: a = 3.509 Å (Covington and Montgomery, The Journal of Chemical Physics, 1957; COD 9012448). The relaxed volume is 9.6% smaller."], "notes_on_the_results": {"notes": ["Relaxed Li: space group Im-3m, 1 atom in the primitive cell, 19.53 Å³ per atom, 0.59 g/cm³", "Neighbours: Li has 14 Li (8 at 2.94 and 6 at 3.39 Å).", "Formation energy: 0.000 eV per atom, from bcc Li (space group Im-3m).", "Magnetism: no moments survive from a start with parallel spins.", "Band gap (vdW-DF2): none, so it is a metal. The density of states at the Fermi level, averaged over about 0.1 eV, is 0.48 per eV per atom."]}, "run_times": {"this_calculation": ["VASP, vdW-DF2 single point (1 atom, 6×6×6 k-mesh, spin-polarised, light settings): 33 s on 16 vCPUs (AMD EPYC).", "The learned potential PET-OMat, finite-difference Hessian to precondition DFT's relaxation, 4 runs (1 atom): 7 to 8 s each on 4 vCPUs (AMD EPYC), summing to 31 s.", "VASP, vdW-DF2 relaxation, 4 runs (1 atom): from 18 s (14×14×14 k-mesh, 3 steps) to 35 s (13×13×13 k-mesh, spin-polarised, 5 steps) on 16 vCPUs, summing to 1.8 min.", "VASP, vdW-DF2 single point with band energies (1 atom, 13×13×13 k-mesh, bands at 198 k-points): 12 s on 16 vCPUs (AMD EPYC).", "Together these used 43 vCPU-minutes."]}}